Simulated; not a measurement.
{"formula": "TmPdAs", "space_group": "Pnma", "property": "a calculation that gave no result", "of": {"calculation": "a search for hops in a learned potential", "settings": {"ion": "As", "by": "vacancy"}}, "method": {"name": "a search for hops in a learned potential, for the crystal as relaxed in r²SCAN", "program": "UPET 0.3.1, and our DFT code"}, "notes": ["The remaining notes are on the crystal's structure and ground state.", "Tm is calculated as trivalent, with its 4f electrons held in the core, so their moment and levels are left out. Its PAW file is pslibrary's, regenerated with an added f projector that was set by agreement with VASP."], "caution": "The crystal's structure or ground state is in some doubt; see the notes after the results.", "structure": {"cell": {"a": 6.972, "b": 4.054, "c": 7.869}, "sites": [["Tm", "4c", 0.035, 0.25, 0.1924], ["Pd", "4c", 0.1399, 0.25, 0.5634], ["As", "4c", 0.2426, 0.25, 0.8791]], "relaxed_in": "r²SCAN", "starting_structure": "a calculated one from the Materials Project"}, "ground_state": {"method": "r²SCAN", "program": "our DFT code", "energy_above_hull_meV_per_atom": 8, "magnetic_order_without_4f_moments": "none"}, "notes_on_the_results": {"notes": ["No barrier is given for As by vacancies, since the lowest path that was found between As's own sites needs a hop of 4.03 Å, while Pd's lie 2.59 Å from them, so that a cycle of jumps through those, which isn't tried, may be lower. So DFT had no sound path to calculate. The search ran in the learned potential PET-OMat, in a supercell of 48 atoms that repeats every 10.5 Å, with the crystal's lattice held. The vacancy and its saddles were then relaxed again in a cell of 288 atoms (17.9 Å), whose energies are given. Energies are counted from the vacancy's lowest form. The lowest hops are one of 4.03 Å along ⟨201⟩, with its saddle at 3.40 eV; one of 4.05 Å along b, at 4.00 eV; one of 4.43 Å along ⟨011⟩, at 4.45 eV; one of 4.38 Å along ⟨221⟩, at 4.59 eV; one of 4.54 Å along ⟨221⟩, at 4.96 eV. Of 6 candidate hops, all were followed to a saddle. As the potential relaxes them, without DFT, the hops that it followed to a saddle cross the crystal along a at 3.40 eV, which fails a check and may be far off. That figure doesn't count as a value. Every barrier, place, length and energy here, but the perfect crystal's, comes from structures that the learned potential relaxed and DFT didn't. Within one search, any second potential only recalculates the energies, with no atom moved, and its figures aren't given here.", "The remaining notes are on the crystal's structure and ground state.", "Learned potentials relaxed some other structures of this formula and put them higher, and DFT didn't calculate them, so one may still be lower.", "The ground state's bands, in r²SCAN, touch or overlap only slightly, and that functional can close a real gap."]}, "run_times": {"this_calculation": ["The learned potential PET-OMat, relaxations and nudged elastic bands for a vacancy's hops, then single points of the smaller cell in MACE-MPA-0 (47 atoms, at least 6 paths, minima and saddles relaxed again with 287 atoms): 38 min on 16 vCPUs (AMD EPYC)."]}}